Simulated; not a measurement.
{"formula": "Ag2HPO4", "space_group": "P3_112", "property": "piezoelectric response", "method": {"name": "r²SCAN, from the Berry phases and stresses of strained cells, the Born charges and the vibrations at Γ, at 0 K", "program": "dft", "known_error": "In our tests of r²SCAN on three crystals like wurtzite, d₃₃ was 2 to 20% from the measured one, and a soft crystal's coefficients, or those whose electrons' and atoms' parts largely cancel, can be much further off."}, "notes": ["The remaining notes are on the crystal's structure and ground state.", "r²SCAN puts Cu's and Ag's filled d levels too high, so such a compound's gap is typically 0.8 to 1.5 eV too narrow, and can close."], "caution": "Some of these results are doubtful; see the notes after them.", "structure": {"cell": {"a": 6.319, "c": 8.628}, "sites": [["Ag", "3a", 0.0695, 0.9305, "1/3"], ["Ag", "3a", 0.8003, 0.1997, "1/3"], ["H", "3b", 0.352, 0.648, "5/6"], ["P", "3a", 0.4923, 0.5077, "1/3"], ["O", "6c", 0.1778, 0.4687, 0.8819], ["O", "6c", 0.4065, 0.1466, 0.7466]], "relaxed_in": "r²SCAN", "starting_structure": "a measured one from the Crystallography Open Database"}, "values": {"largest_longitudinal_e_C_per_m2": null, "largest_longitudinal_d_pC_per_N": null, "largest_shear_d_pC_per_N": null, "size_of_hydrostatic_d_pC_per_N": null, "largest_longitudinal_g_mV_m_per_N": null, "largest_thickness_coupling_k2_percent": null, "largest_shear_thickness_coupling_k2_percent": null, "largest_clamped_film_e31f_C_per_m2": null, "largest_harvesting_figure_GPa": null, "e_C_per_m2": null, "d_pC_per_N": null}, "ground_state": {"method": "r²SCAN", "program": "dft", "energy_above_hull_meV_per_atom": 4, "magnetic_order": "none"}, "notes_on_the_results": {"notes": ["No reliable coefficients were found. A vibration at Γ is imaginary, at 644i cm⁻¹, so in r²SCAN the crystal would distort, unless zero-point motion or heat holds it. The response to a strain is given only at a minimum. That vibration's kinetic energy is 68% H and 23% P. Moving the atoms along the vibration at 644i cm⁻¹ would lower the space group to P3_1."]}, "run_times": {"this_property": ["r²SCAN DFPT Γ-point phonons, permittivity and Born charges with their ground state (24 atoms, 81 k-points, further k-points of its own for the field's response): 2.0 min on 16 vCPUs (AMD EPYC)."]}}